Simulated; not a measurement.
{"material": "amorphous La₀.₈Ti₀.₂O₁.₃₇N₀.₁₅ on 4H-SiC", "family": "amorphous insulators on GaN and silicon carbide", "design": {"channel": "4H-SiC", "host": "La", "guest": "Ti", "share": 0.2, "nitrogen": 0.1}, "what": "one cell of amorphous La₀.₈Ti₀.₂O₁.₃₇N₀.₁₅", "formula": "La32Ti8N6O55", "method": "Quenched from the melt with the learned potential PET-MAD, which also gave the vibrations, and relaxed with its cell in r²SCAN (our DFT code). The gap with vibrations is from one snapshot, so its difference from the gap at rest is noisy. A gap is at Γ. It passes over one filled level for every 20 anions, and up to as many empty ones that are spread over fewer than ten atoms. The optical permittivity is from r²SCAN in VASP.", "check_against_measurements": {"summary": "Barriers for holes were compared with 18 photoemission values from three groups, mostly of simple oxides on GaN. A change of insulator within one group's values was 0.63 eV off, against 1.03 eV for predicting no change, but among the metal oxides alone it was hardly better than predicting no change. Barriers for electrons failed the same check (1.6 eV off, no better than no change), and oxynitrides, the interface's own dipole and the other properties are unchecked.", "properties": {"barrier for holes": {"bar": "missed, with an error in a change of 0.63 eV, where 0.5 was allowed and predicting no change gives 1.03", "least_change_taken_as_resolved": "0.65 eV"}}, "failed": {"barrier for electrons": "an error in a change of 1.63 eV, against a bar of 0.50 and 1.60 for predicting no change"}}, "known_limit": "Against 12 measured cases on GaN and SiC, ten of this method's conduction edges were within about 0.8 eV, as often high as low. MgO's was about 3 eV too low, and that of an oxide of Al and Ti 1.5 eV too high. So a change in the barrier for electrons between insulators was no better than predicting none.", "caveats": ["By our own rule, a cell is partly crystallised if its cations' strongest Bragg peak is over half a perfect crystal's. Glassy ones have 0.15 to 0.4 of it, and some lie between.", "The hybrid's gaps of these glasses can miss those of real films by about 2 eV either way. Silica's is 9.9 eV against a measured 8.9 (Afanas'ev and Stesmans, 2000), and MgO's barriers on GaN are 2.3 eV for holes and 0.1 for electrons, against a measured 1.2 and 2.8 (Supardan and colleagues, 2019)."], "quench_ps": 13.8, "partly_crystallised": false, "density_g_cm3": 5.519, "optical_permittivity_zz": 4.294, "gap_ev": {"r2scan": 3.012, "hse06": 3.908, "dielectric_dependent_pbe0": 4.514, "dielectric_dependent_pbe0_with_vibrations": 4.341}, "cations": {"La": {"anions_around": 6.531, "median_bond_angstrom": 2.478}, "Ti": {"anions_around": 4.125, "median_bond_angstrom": 1.857}}, "largest_force_left_ev_angstrom": 0.03, "structure_from_learned_potential": {"lattice_angstrom": [[12.02, 0.0, 0.0], [0.0, 12.02, 0.0], [0.0, 0.0, 12.02]], "sites_fractional": [["O", 0.6581, 0.4708, 0.675], ["O", 0.9725, 0.4005, 0.6628], ["Ti", 0.3535, 0.4323, 0.5526], ["O", 0.0134, 0.139, 0.7679], ["La", 0.6421, 0.3219, 0.5369], ["La", 0.3817, 0.7743, 0.3961], ["N", 0.6179, 0.1087, 0.9165], ["La", 0.2941, 0.3205, 0.0922], ["O", 0.4475, 0.3234, 0.5089], ["O", 0.5873, 0.7214, 0.4145], ["La", 0.1145, 0.2815, 0.3575], ["O", 0.9061, 0.3219, 0.9081], ["La", 0.8698, 0.7807, 0.7421], ["O", 0.7063, 0.4947, 0.9715], ["O", 0.428, 0.6474, 0.8407], ["La", 0.0626, 0.7487, 0.2258], ["La", 0.1075, 0.6642, 0.9219], ["La", 0.9113, 0.2991, 0.1014], ["O", 0.5536, 0.0688, 0.6822], ["La", 0.8448, 0.1302, 0.8699], ["O", 0.7131, 0.0066, 0.1407], ["Ti", 0.1605, 0.7683, 0.6305], ["Ti", 0.6073, 0.1831, 0.7735], ["La", 0.3681, 0.5941, 0.1556], ["O", 0.7997, 0.9375, 0.8487], ["O", 0.4925, 0.9333, 0.3622], ["O", 0.6237, 0.1481, 0.4163], ["O", 0.126, 0.6214, 0.6061], ["O", 0.7116, 0.2198, 0.1316], ["N", 0.7411, 0.2387, 0.7187], ["Ti", 0.5692, 0.5829, 0.344], ["N", 0.2261, 0.7871, 0.7709], ["O", 0.8681, 0.6756, 0.3023], ["La", 0.1006, 0.0811, 0.131], ["N", 0.8794, 0.6205, 0.5688], ["O", 0.9522, 0.5979, 0.7905], ["O", 0.0023, 0.8339, 0.8799], ["O", 0.2468, 0.8336, 0.5251], ["O", 0.1012, 0.2829, 0.05], ["N", 0.4369, 0.4624, 0.0249], ["La", 0.8772, 0.8862, 0.0291], ["La", 0.6138, 0.8547, 0.219], ["La", 0.7795, 0.1252, 0.3025], ["La", 0.4072, 0.0967, 0.2921], ["O", 0.2922, 0.2711, 0.9063], ["O", 0.4237, 0.5456, 0.6193], ["O", 0.9741, 0.1894, 0.2551], ["La", 0.7943, 0.4451, 0.8003], ["O", 0.074, 0.1578, 0.4933], ["La", 0.3759, 0.449, 0.8284], ["La", 0.3879, 0.1067, 0.9089], ["O", 0.2234, 0.7134, 0.0744], ["O", 0.3225, 0.0875, 0.4624], ["O", 0.8233, 0.4319, 0.2091], ["O", 0.9663, 0.6832, 0.0637], ["O", 0.0396, 0.9041, 0.1274], ["O", 0.9314, 0.0889, 0.0303], ["O", 0.7451, 0.9414, 0.3685], ["La", 0.6008, 0.3876, 0.1083], ["La", 0.8558, 0.4887, 0.3986], ["O", 0.4831, 0.2142, 0.1106], ["O", 0.227, 0.0259, 0.9845], ["O", 0.2391, 0.1967, 0.2427], ["La", 0.3633, 0.1723, 0.6225], ["O", 0.8275, 0.2947, 0.4569], ["O", 0.234, 0.4597, 0.2221], ["Ti", 0.3829, 0.7802, 0.7845], ["O", 0.6802, 0.707, 0.7994], ["La", 0.1042, 0.3192, 0.8547], ["Ti", 0.9915, 0.5557, 0.6464], ["O", 0.4369, 0.8762, 0.8929], ["Ti", 0.1911, 0.5279, 0.3489], ["O", 0.4173, 0.571, 0.3564], ["O", 0.707, 0.7689, 0.0565], ["O", 0.4935, 0.998, 0.1167], ["La", 0.3199, 0.8799, 0.0876], ["O", 0.4805, 0.8099, 0.6695], ["N", 0.5967, 0.5771, 0.1944], ["La", 0.6029, 0.6419, 0.6198], ["O", 0.2574, 0.9524, 0.2618], ["La", 0.1239, 0.9748, 0.8122], ["O", 0.0469, 0.4871, 0.3483], ["O", 0.2337, 0.4276, 0.4543], ["O", 0.2873, 0.3562, 0.6654], ["O", 0.0384, 0.8609, 0.6356], ["O", 0.7302, 0.8552, 0.6139], ["La", 0.6179, 0.907, 0.7985], ["La", 0.5852, 0.646, 0.959], ["La", 0.8049, 0.6054, 0.1302], ["La", 0.1537, 0.9829, 0.4387], ["O", 0.2872, 0.0605, 0.7549], ["La", 0.6083, 0.9718, 0.507], ["O", 0.4353, 0.7716, 0.198], ["O", 0.0147, 0.8706, 0.3733], ["O", 0.6562, 0.4893, 0.4314], ["O", 0.2174, 0.6751, 0.3279], ["Ti", 0.6088, 0.1055, 0.0751], ["La", 0.8592, 0.8007, 0.4509], ["O", 0.488, 0.2719, 0.7712], ["La", 0.9323, 0.223, 0.6043], ["O", 0.1881, 0.4877, 0.8826]]}, "structure_after_r2scan": {"lattice_angstrom": [[11.795, -0.068, 0.228], [-0.068, 12.239, -0.255], [0.228, -0.255, 12.081]], "sites_fractional": [["O", 0.6524, 0.4784, 0.7016], ["O", 0.9699, 0.4032, 0.6543], ["Ti", 0.3231, 0.4338, 0.551], ["O", 0.006, 0.1547, 0.7538], ["La", 0.61, 0.3478, 0.5547], ["La", 0.3569, 0.7778, 0.3706], ["N", 0.6067, 0.1201, 0.9201], ["La", 0.3221, 0.3059, 0.0808], ["O", 0.4124, 0.3342, 0.4819], ["O", 0.5954, 0.7417, 0.4089], ["La", 0.1378, 0.2479, 0.3642], ["O", 0.9246, 0.339, 0.9199], ["La", 0.8753, 0.7736, 0.7387], ["O", 0.7218, 0.5158, 0.9772], ["O", 0.4493, 0.641, 0.8264], ["La", 0.0628, 0.775, 0.2352], ["La", 0.1163, 0.6643, 0.9208], ["La", 0.9386, 0.3269, 0.1208], ["O", 0.5457, 0.0566, 0.7026], ["La", 0.8427, 0.1516, 0.8952], ["O", 0.7306, 0.0208, 0.1308], ["Ti", 0.1746, 0.7651, 0.6412], ["Ti", 0.6048, 0.184, 0.7741], ["La", 0.37, 0.5893, 0.1518], ["O", 0.8117, 0.9487, 0.8446], ["O", 0.4686, 0.9389, 0.3625], ["O", 0.5265, 0.1377, 0.4813], ["O", 0.1387, 0.6202, 0.6182], ["O", 0.7486, 0.2319, 0.0725], ["N", 0.7458, 0.2339, 0.7337], ["Ti", 0.569, 0.6001, 0.35], ["N", 0.2355, 0.7832, 0.7802], ["O", 0.8828, 0.6669, 0.3089], ["La", 0.1131, 0.0872, 0.1071], ["N", 0.888, 0.6223, 0.5701], ["O", 0.9549, 0.5958, 0.789], ["O", 0.0052, 0.8201, 0.8751], ["O", 0.2582, 0.828, 0.5308], ["O", 0.121, 0.2718, 0.0398], ["N", 0.4501, 0.4588, 0.022], ["La", 0.8809, 0.8871, 0.0197], ["La", 0.6144, 0.8783, 0.2173], ["La", 0.8809, 0.0462, 0.31], ["La", 0.4274, 0.1187, 0.3116], ["O", 0.3159, 0.2582, 0.8929], ["O", 0.4239, 0.5238, 0.6187], ["O", 0.9941, 0.1906, 0.2356], ["La", 0.8058, 0.4488, 0.8108], ["O", 0.0082, 0.1242, 0.4548], ["La", 0.3909, 0.4441, 0.8222], ["La", 0.3823, 0.0799, 0.871], ["O", 0.2346, 0.72, 0.0682], ["O", 0.2589, 0.1238, 0.4509], ["O", 0.8075, 0.4403, 0.2107], ["O", 0.9758, 0.7067, 0.0732], ["O", 0.9854, 0.9468, 0.1738], ["O", 0.9883, 0.0545, 0.9688], ["O", 0.7275, 0.9435, 0.3793], ["La", 0.6257, 0.3956, 0.1117], ["La", 0.8485, 0.4802, 0.4023], ["O", 0.5229, 0.2292, 0.1548], ["O", 0.2365, 0.0057, 0.969], ["O", 0.2596, 0.1784, 0.223], ["La", 0.3644, 0.178, 0.6058], ["O", 0.7922, 0.3159, 0.4803], ["O", 0.2536, 0.4383, 0.2167], ["Ti", 0.3924, 0.7744, 0.794], ["O", 0.6892, 0.7171, 0.8102], ["La", 0.1181, 0.3145, 0.846], ["Ti", 0.9974, 0.5529, 0.644], ["O", 0.4485, 0.8669, 0.9053], ["Ti", 0.1655, 0.502, 0.3252], ["O", 0.4142, 0.5913, 0.3531], ["O", 0.7151, 0.7749, 0.0692], ["O", 0.5002, 0.0142, 0.1325], ["La", 0.333, 0.883, 0.0896], ["O", 0.4837, 0.811, 0.6765], ["N", 0.6034, 0.5807, 0.2021], ["La", 0.5952, 0.6402, 0.64], ["O", 0.2251, 0.8929, 0.2793], ["La", 0.0986, 0.984, 0.8103], ["O", 0.0303, 0.4324, 0.3032], ["O", 0.1989, 0.4356, 0.4529], ["O", 0.2692, 0.3515, 0.664], ["O", 0.0548, 0.863, 0.6411], ["O", 0.7247, 0.8504, 0.6204], ["La", 0.6311, 0.9134, 0.8052], ["La", 0.59, 0.6552, 0.9689], ["La", 0.8113, 0.6175, 0.1391], ["La", 0.132, 0.9705, 0.4741], ["O", 0.2685, 0.0593, 0.7262], ["La", 0.5794, 0.9552, 0.5185], ["O", 0.4525, 0.7695, 0.1686], ["O", 0.9755, 0.8896, 0.3925], ["O", 0.6465, 0.5142, 0.4506], ["O", 0.187, 0.6472, 0.3107], ["Ti", 0.6224, 0.1215, 0.0793], ["La", 0.8217, 0.7834, 0.4523], ["O", 0.5008, 0.2815, 0.7279], ["La", 0.9098, 0.2259, 0.604], ["O", 0.2006, 0.4851, 0.8824]]}, "run_times": ["r²SCAN and HSE06 on the channel's crystal in our DFT code (8 atoms): 8 s on 16 vCPUs (Intel Xeon).", "melt, quench and vibrations of the glass with PET-MAD, 6 runs (101 atoms): 1,390 to 2,125 s each on 4 vCPUs (AMD EPYC).", "r²SCAN relaxation of the glass in our DFT code, 6 runs (101 atoms): 418 to 1,112 s each on 16 vCPUs (AMD EPYC, Intel Xeon).", "levels of the glass in our DFT code, once with HSE06 and twice with dielectric-dependent PBE0, 6 runs (101 atoms): 565 to 717 s each on 16 vCPUs (Intel Xeon).", "melt and quench of the insulator on the channel with PET-MAD, 10 runs (268 atoms): 666 to 2,121 s each on 16 vCPUs (AMD EPYC, Intel Xeon).", "r²SCAN relaxation of the stack in our DFT code, 10 runs (364 atoms): 307 to 1,078 s each on 16 vCPUs (Intel Xeon)."]}